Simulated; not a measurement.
{"material": "amorphous Hf₀.₉Al₀.₁O₁.₉₅ on 4H-SiC", "family": "amorphous insulators on GaN and silicon carbide", "design": {"channel": "4H-SiC", "host": "Hf", "guest": "Al", "share": 0.1, "nitrogen": 0}, "what": "one periodic stack of amorphous Hf₀.₉Al₀.₁O₁.₉₅ and 4H-SiC(0001), with two interfaces", "formula": "Al4Hf31C120H24O80Si120", "method": "Quenched from the melt with the learned potential PET-MAD, and partly relaxed in r²SCAN with the channel's inner planes held. The barriers use this stack's line-up, HSE06 edges for the channel, and dielectric-dependent PBE0 edges for the vibrating glass. The channel is two mirrored halves, whose backs are capped with hydrogen and face each other across a gap.", "check_against_measurements": {"summary": "Barriers for holes were compared with 18 photoemission values from three groups, mostly of simple oxides on GaN. A change of insulator within one group's values was 0.63 eV off, against 1.03 eV for predicting no change, but among the metal oxides alone it was hardly better than predicting no change. Barriers for electrons failed the same check (1.6 eV off, no better than no change), and oxynitrides, the interface's own dipole and the other properties are unchecked.", "properties": {"barrier for holes": {"bar": "missed, with an error in a change of 0.63 eV, where 0.5 was allowed and predicting no change gives 1.03", "least_change_taken_as_resolved": "0.65 eV"}}, "failed": {"barrier for electrons": "an error in a change of 1.63 eV, against a bar of 0.50 and 1.60 for predicting no change"}}, "known_limit": "Against 12 measured cases on GaN and SiC, ten of this method's conduction edges were within about 0.8 eV, as often high as low. MgO's was about 3 eV too low, and that of an oxide of Al and Ti 1.5 eV too high. So a change in the barrier for electrons between insulators was no better than predicting none.", "caveats": ["By our own rule, a cell is partly crystallised if its cations' strongest Bragg peak is over half a perfect crystal's. Glassy ones have 0.15 to 0.4 of it, and some lie between.", "The hybrid's gaps of these glasses can miss those of real films by about 2 eV either way. Silica's is 9.9 eV against a measured 8.9 (Afanas'ev and Stesmans, 2000), and MgO's barriers on GaN are 2.3 eV for holes and 0.1 for electrons, against a measured 1.2 and 2.8 (Supardan and colleagues, 2019)."], "against_photoemission": "This very pair wasn't compared. In the check's HfO₂ on 4H-SiC, the insulator's conduction edge over the channel's valence edge is 0.23 eV above one group's measured value, and the barrier for holes is 0.57 eV above one group's measured value. This design may miss by another amount.", "quench_ps": 13.8, "partly_crystallised": false, "strongest_bragg_peak_of_the_cations": 0.283, "barriers_ev": {"electrons": 0.252, "holes": 2.679}, "r2scan_gap_at_one_k_point_ev": 2.316, "largest_force_left_ev_angstrom": 0.1, "structure_from_learned_potential": {"lattice_angstrom": [[9.228, 5.328, 0.0], [-9.228, 5.328, 0.0], [0.0, 0.0, 46.273]], "sites_fractional": [["Si", 0.997, 0.5084, 0.5943], ["Si", 0.164, 0.8376, 0.5927], ["Si", 0.9974, 0.0057, 0.592], ["Si", 0.1658, 0.3388, 0.593], ["Si", 0.3318, 0.6703, 0.5921], ["Si", 0.3316, 0.1669, 0.5933], ["Si", 0.4976, 0.5038, 0.5922], ["Si", 0.6639, 0.8394, 0.5913], ["Si", 0.4984, 0.0057, 0.5914], ["Si", 0.6671, 0.3356, 0.5919], ["Si", 0.8312, 0.6747, 0.593], ["Si", 0.8308, 0.1725, 0.5917], ["C", 0.165, 0.6709, 0.5795], ["C", 0.3302, 0.002, 0.5788], ["C", 0.167, 0.1712, 0.5796], ["C", 0.332, 0.5039, 0.5787], ["C", 0.4975, 0.8377, 0.5784], ["C", 0.4981, 0.3351, 0.5793], ["C", 0.6647, 0.6713, 0.579], ["C", 0.8312, 0.0048, 0.5782], ["C", 0.6644, 0.1698, 0.5776], ["C", 0.8311, 0.5061, 0.5794], ["C", 0.9988, 0.8378, 0.5788], ["C", 0.9993, 0.3405, 0.5798], ["Si", 0.1661, 0.6672, 0.5383], ["Si", 0.3325, 0.0003, 0.5379], ["Si", 0.1671, 0.1676, 0.5383], ["Si", 0.333, 0.5005, 0.5379], ["Si", 0.4996, 0.8341, 0.5377], ["Si", 0.4994, 0.3333, 0.5382], ["Si", 0.6665, 0.6672, 0.538], ["Si", 0.8329, 0.0008, 0.5377], ["Si", 0.6662, 0.1671, 0.5374], ["Si", 0.8331, 0.5012, 0.5383], ["Si", 0.9998, 0.8338, 0.538], ["Si", 0.0, 0.3351, 0.5384], ["C", 0.1667, 0.5, 0.5243], ["C", 0.3333, 0.8333, 0.5243], ["C", 0.1667, 1.0, 0.5243], ["C", 0.3333, 0.3333, 0.5243], ["C", 0.5, 0.6667, 0.5243], ["C", 0.5, 0.1667, 0.5243], ["C", 0.6667, 0.5, 0.5243], ["C", 0.8333, 0.8333, 0.5243], ["C", 0.6667, 1.0, 0.5243], ["C", 0.8333, 0.3333, 0.5243], ["C", 0.0, 0.6667, 0.5243], ["C", 0.0, 0.1667, 0.5243], ["Si", 0.1667, 0.5, 0.4834], ["Si", 0.3333, 0.8333, 0.4834], ["Si", 0.1667, 1.0, 0.4834], ["Si", 0.3333, 0.3333, 0.4834], ["Si", 0.5, 0.6667, 0.4834], ["Si", 0.5, 0.1667, 0.4834], ["Si", 0.6667, 0.5, 0.4834], ["Si", 0.8333, 0.8333, 0.4834], ["Si", 0.6667, 1.0, 0.4834], ["Si", 0.8333, 0.3333, 0.4834], ["Si", 0.0, 0.6667, 0.4834], ["Si", 0.0, 0.1667, 0.4834], ["C", 0.1667, 0.6667, 0.4698], ["C", 0.3333, 0.0, 0.4698], ["C", 0.1667, 0.1667, 0.4698], ["C", 0.3333, 0.5, 0.4698], ["C", 0.5, 0.8333, 0.4698], ["C", 0.5, 0.3333, 0.4698], ["C", 0.6667, 0.6667, 0.4698], ["C", 0.8333, 0.0, 0.4698], ["C", 0.6667, 0.1667, 0.4698], ["C", 0.8333, 0.5, 0.4698], ["C", 0.0, 0.8333, 0.4698], ["C", 0.0, 0.3333, 0.4698], ["Si", 0.1667, 0.6667, 0.429], ["Si", 0.3333, 0.0, 0.429], ["Si", 0.1667, 0.1667, 0.429], ["Si", 0.3333, 0.5, 0.429], ["Si", 0.5, 0.8333, 0.429], ["Si", 0.5, 0.3333, 0.429], ["Si", 0.6667, 0.6667, 0.429], ["Si", 0.8333, 0.0, 0.429], ["Si", 0.6667, 0.1667, 0.429], ["Si", 0.8333, 0.5, 0.429], ["Si", 0.0, 0.8333, 0.429], ["Si", 0.0, 0.3333, 0.429], ["C", 1.0, 0.5, 0.4155], ["C", 0.1667, 0.8333, 0.4155], ["C", 0.0, 0.0, 0.4155], ["C", 0.1667, 0.3333, 0.4155], ["C", 0.3333, 0.6667, 0.4155], ["C", 0.3333, 0.1667, 0.4155], ["C", 0.5, 0.5, 0.4155], ["C", 0.6667, 0.8333, 0.4155], ["C", 0.5, 1.0, 0.4155], ["C", 0.6667, 0.3333, 0.4155], ["C", 0.8333, 0.6667, 0.4155], ["C", 0.8333, 0.1667, 0.4155], ["Si", 1.0, 0.5, 0.3746], ["Si", 0.1667, 0.8333, 0.3746], ["Si", 0.0, 0.0, 0.3746], ["Si", 0.1667, 0.3333, 0.3746], ["Si", 0.3333, 0.6667, 0.3746], ["Si", 0.3333, 0.1667, 0.3746], ["Si", 0.5, 0.5, 0.3746], ["Si", 0.6667, 0.8333, 0.3746], ["Si", 0.5, 1.0, 0.3746], ["Si", 0.6667, 0.3333, 0.3746], ["Si", 0.8333, 0.6667, 0.3746], ["Si", 0.8333, 0.1667, 0.3746], ["C", 0.1667, 0.6667, 0.3609], ["C", 0.3333, 0.0, 0.3609], ["C", 0.1667, 0.1667, 0.3609], ["C", 0.3333, 0.5, 0.3609], ["C", 0.5, 0.8333, 0.3609], ["C", 0.5, 0.3333, 0.3609], ["C", 0.6667, 0.6667, 0.3609], ["C", 0.8333, 0.0, 0.3609], ["C", 0.6667, 0.1667, 0.3609], ["C", 0.8333, 0.5, 0.3609], ["C", 0.0, 0.8333, 0.3609], ["C", 0.0, 0.3333, 0.3609], ["H", 0.1667, 0.6667, 0.3378], ["H", 0.3333, 0.0, 0.3378], ["H", 0.1667, 0.1667, 0.3378], ["H", 0.3333, 0.5, 0.3378], ["H", 0.5, 0.8333, 0.3378], ["H", 0.5, 0.3333, 0.3378], ["H", 0.6667, 0.6667, 0.3378], ["H", 0.8333, 0.0, 0.3378], ["H", 0.6667, 0.1667, 0.3378], ["H", 0.8333, 0.5, 0.3378], ["H", 0.0, 0.8333, 0.3378], ["H", 0.0, 0.3333, 0.3378], ["Si", 0.0006, 0.5001, 0.0014], ["Si", 0.1672, 0.8345, 0.9988], ["Si", 0.0001, 0.0001, 0.9994], ["Si", 0.1702, 0.3358, 0.0002], ["Si", 0.3365, 0.6665, 0.9997], ["Si", 0.3344, 0.1628, 0.9975], ["Si", 0.5007, 0.5008, 0.9989], ["Si", 0.6698, 0.8352, 0.0005], ["Si", 0.4963, 0.0011, 0.0003], ["Si", 0.6688, 0.3371, 0.9987], ["Si", 0.8359, 0.67, 0.0001], ["Si", 0.8331, 0.1639, 0.0005], ["C", 0.1687, 0.6672, 0.0128], ["C", 0.3319, 0.9992, 0.0141], ["C", 0.169, 0.1677, 0.0123], ["C", 0.3351, 0.5009, 0.0139], ["C", 0.5014, 0.835, 0.0133], ["C", 0.5002, 0.333, 0.0121], ["C", 0.6674, 0.6671, 0.0131], ["C", 0.8342, 0.0, 0.0144], ["C", 0.6667, 0.1682, 0.0125], ["C", 0.8344, 0.5016, 0.014], ["C", 0.0016, 0.8346, 0.0135], ["C", 0.0009, 0.3327, 0.0136], ["Si", 0.1673, 0.6672, 0.054], ["Si", 0.3328, 0.0, 0.0543], ["Si", 0.1675, 0.1668, 0.0536], ["Si", 0.3337, 0.5, 0.0544], ["Si", 0.5001, 0.8336, 0.0542], ["Si", 0.4998, 0.3329, 0.0535], ["Si", 0.6667, 0.6666, 0.0541], ["Si", 0.8335, 0.9999, 0.0546], ["Si", 0.6663, 0.1671, 0.0539], ["Si", 0.8332, 0.5002, 0.0545], ["Si", 0.0005, 0.8337, 0.0541], ["Si", 0.0002, 0.3331, 0.0545], ["C", 0.1667, 0.5, 0.0679], ["C", 0.3333, 0.8333, 0.0679], ["C", 0.1667, 1.0, 0.0679], ["C", 0.3333, 0.3333, 0.0679], ["C", 0.5, 0.6667, 0.0679], ["C", 0.5, 0.1667, 0.0679], ["C", 0.6667, 0.5, 0.0679], ["C", 0.8333, 0.8333, 0.0679], ["C", 0.6667, 1.0, 0.0679], ["C", 0.8333, 0.3333, 0.0679], ["C", 0.0, 0.6667, 0.0679], ["C", 0.0, 0.1667, 0.0679], ["Si", 0.1667, 0.5, 0.1088], ["Si", 0.3333, 0.8333, 0.1088], ["Si", 0.1667, 1.0, 0.1088], ["Si", 0.3333, 0.3333, 0.1088], ["Si", 0.5, 0.6667, 0.1088], ["Si", 0.5, 0.1667, 0.1088], ["Si", 0.6667, 0.5, 0.1088], ["Si", 0.8333, 0.8333, 0.1088], ["Si", 0.6667, 1.0, 0.1088], ["Si", 0.8333, 0.3333, 0.1088], ["Si", 0.0, 0.6667, 0.1088], ["Si", 0.0, 0.1667, 0.1088], ["C", 0.1667, 0.6667, 0.1225], ["C", 0.3333, 0.0, 0.1225], ["C", 0.1667, 0.1667, 0.1225], ["C", 0.3333, 0.5, 0.1225], ["C", 0.5, 0.8333, 0.1225], ["C", 0.5, 0.3333, 0.1225], ["C", 0.6667, 0.6667, 0.1225], ["C", 0.8333, 0.0, 0.1225], ["C", 0.6667, 0.1667, 0.1225], ["C", 0.8333, 0.5, 0.1225], ["C", 0.0, 0.8333, 0.1225], ["C", 0.0, 0.3333, 0.1225], ["Si", 0.1667, 0.6667, 0.1633], ["Si", 0.3333, 0.0, 0.1633], ["Si", 0.1667, 0.1667, 0.1633], ["Si", 0.3333, 0.5, 0.1633], ["Si", 0.5, 0.8333, 0.1633], ["Si", 0.5, 0.3333, 0.1633], ["Si", 0.6667, 0.6667, 0.1633], ["Si", 0.8333, 0.0, 0.1633], ["Si", 0.6667, 0.1667, 0.1633], ["Si", 0.8333, 0.5, 0.1633], ["Si", 0.0, 0.8333, 0.1633], ["Si", 0.0, 0.3333, 0.1633], ["C", 1.0, 0.5, 0.1767], ["C", 0.1667, 0.8333, 0.1767], ["C", 0.0, 0.0, 0.1767], ["C", 0.1667, 0.3333, 0.1767], ["C", 0.3333, 0.6667, 0.1767], ["C", 0.3333, 0.1667, 0.1767], ["C", 0.5, 0.5, 0.1767], ["C", 0.6667, 0.8333, 0.1767], ["C", 0.5, 1.0, 0.1767], ["C", 0.6667, 0.3333, 0.1767], ["C", 0.8333, 0.6667, 0.1767], ["C", 0.8333, 0.1667, 0.1767], ["Si", 1.0, 0.5, 0.2177], ["Si", 0.1667, 0.8333, 0.2177], ["Si", 0.0, 0.0, 0.2177], ["Si", 0.1667, 0.3333, 0.2177], ["Si", 0.3333, 0.6667, 0.2177], ["Si", 0.3333, 0.1667, 0.2177], ["Si", 0.5, 0.5, 0.2177], ["Si", 0.6667, 0.8333, 0.2177], ["Si", 0.5, 1.0, 0.2177], ["Si", 0.6667, 0.3333, 0.2177], ["Si", 0.8333, 0.6667, 0.2177], ["Si", 0.8333, 0.1667, 0.2177], ["C", 0.1667, 0.6667, 0.2313], ["C", 0.3333, 0.0, 0.2313], ["C", 0.1667, 0.1667, 0.2313], ["C", 0.3333, 0.5, 0.2313], ["C", 0.5, 0.8333, 0.2313], ["C", 0.5, 0.3333, 0.2313], ["C", 0.6667, 0.6667, 0.2313], ["C", 0.8333, 0.0, 0.2313], ["C", 0.6667, 0.1667, 0.2313], ["C", 0.8333, 0.5, 0.2313], ["C", 0.0, 0.8333, 0.2313], ["C", 0.0, 0.3333, 0.2313], ["H", 0.1667, 0.6667, 0.2544], ["H", 0.3333, 0.0, 0.2544], ["H", 0.1667, 0.1667, 0.2544], ["H", 0.3333, 0.5, 0.2544], ["H", 0.5, 0.8333, 0.2544], ["H", 0.5, 0.3333, 0.2544], ["H", 0.6667, 0.6667, 0.2544], ["H", 0.8333, 0.0, 0.2544], ["H", 0.6667, 0.1667, 0.2544], ["H", 0.8333, 0.5, 0.2544], ["H", 0.0, 0.8333, 0.2544], ["H", 0.0, 0.3333, 0.2544], ["O", 0.3288, 0.8977, 0.7469], ["O", 0.6486, 0.7361, 0.6776], ["Hf", 0.709, 0.3821, 0.7057], ["O", 0.8858, 0.8482, 0.905], ["O", 0.1084, 0.6171, 0.7405], ["Hf", 0.3063, 0.9683, 0.8329], ["O", 0.4906, 0.5037, 0.964], ["Hf", 0.5815, 0.8947, 0.8209], ["O", 0.022, 0.8545, 0.7424], ["O", 0.4435, 0.679, 0.9095], ["O", 0.6237, 0.9139, 0.7746], ["O", 0.2629, 0.0347, 0.6915], ["O", 0.6406, 0.6879, 0.7375], ["O", 0.8158, 0.1766, 0.6264], ["Hf", 0.5058, 0.3391, 0.6506], ["O", 0.1968, 0.8039, 0.8624], ["O", 0.4963, 0.0118, 0.6271], ["O", 0.9699, 0.8479, 0.6793], ["O", 0.7839, 0.2501, 0.6945], ["O", 0.7797, 0.4251, 0.7503], ["Hf", 0.0999, 0.239, 0.7754], ["O", 0.7929, 0.9809, 0.8343], ["Hf", 0.3478, 0.4939, 0.9349], ["O", 0.5867, 0.1509, 0.7548], ["O", 0.8415, 0.1607, 0.9651], ["O", 0.6637, 0.5005, 0.6791], ["Hf", 0.0492, 0.8507, 0.8867], ["O", 0.4363, 0.1806, 0.8013], ["Hf", 0.9293, 0.1928, 0.7052], ["Hf", 0.1022, 0.0231, 0.7139], ["O", 0.4792, 0.9933, 0.9646], ["Hf", 0.9931, 0.305, 0.9381], ["O", 0.3533, 0.3589, 0.8513], ["O", 0.6793, 0.4178, 0.8111], ["O", 0.8394, 0.6984, 0.6289], ["Hf", 0.7774, 0.8651, 0.7581], ["O", 0.95, 0.0263, 0.7831], ["Hf", 0.2191, 0.3833, 0.6688], ["O", 0.9035, 0.377, 0.8545], ["O", 0.4902, 0.9273, 0.6759], ["O", 0.3341, 0.1408, 0.9629], ["Hf", 0.9812, 0.9711, 0.8233], ["Hf", 0.0285, 0.5019, 0.8853], ["O", 0.9168, 0.5471, 0.6931], ["O", 0.8046, 0.7565, 0.7937], ["O", 0.4907, 0.6846, 0.8283], ["Hf", 0.3554, 0.7652, 0.8815], ["O", 0.1811, 0.7392, 0.6782], ["Hf", 0.9622, 0.4504, 0.7646], ["Al", 0.5743, 0.2414, 0.8281], ["O", 0.0827, 0.4207, 0.6923], ["O", 0.1483, 0.0282, 0.8551], ["Hf", 0.8452, 0.6271, 0.8147], ["O", 0.9839, 0.0057, 0.6267], ["Hf", 0.5125, 0.8535, 0.94], ["Hf", 0.672, 0.127, 0.6576], ["O", 0.6735, 0.8452, 0.9648], ["Hf", 0.309, 0.2048, 0.8805], ["O", 0.5425, 0.3882, 0.7308], ["Hf", 0.879, 0.2113, 0.8318], ["Hf", 0.8509, 0.9671, 0.9319], ["Hf", 0.4878, 0.7556, 0.6585], ["O", 0.9844, 0.1574, 0.9131], ["Hf", 0.9808, 0.6774, 0.6567], ["O", 0.0013, 0.621, 0.7923], ["O", 0.1399, 0.9158, 0.8038], ["O", 0.4954, 0.4979, 0.6276], ["O", 0.8878, 0.0061, 0.7259], ["O", 0.9799, 0.6441, 0.9034], ["O", 0.792, 0.0372, 0.6741], ["O", 0.1717, 0.8391, 0.9638], ["O", 0.3839, 0.3616, 0.6818], ["O", 0.3733, 0.5915, 0.6866], ["Al", 0.4887, 0.9705, 0.7662], ["O", 0.918, 0.7661, 0.847], ["O", 0.9986, 0.2993, 0.7445], ["O", 0.6874, 0.3582, 0.9633], ["O", 0.6749, 0.9625, 0.9149], ["O", 0.3536, 0.3458, 0.9108], ["O", 0.1876, 0.1744, 0.7455], ["O", 0.2191, 0.0176, 0.9088], ["O", 0.0891, 0.1785, 0.6857], ["O", 0.992, 0.4915, 0.9652], ["O", 0.9528, 0.3221, 0.7963], ["O", 0.3406, 0.6752, 0.6275], ["O", 0.4028, 0.905, 0.8015], ["O", 0.9912, 0.5358, 0.629], ["Hf", 0.1433, 0.8092, 0.7656], ["Hf", 0.5655, 0.3073, 0.7683], ["O", 0.8729, 0.3695, 0.9143], ["O", 0.2184, 0.5657, 0.8597], ["O", 0.3428, 0.16, 0.6295], ["O", 0.0626, 0.1934, 0.8256], ["O", 0.1711, 0.3471, 0.6281], ["Hf", 0.5417, 0.5605, 0.7039], ["Al", 0.2979, 0.9838, 0.9422], ["Al", 0.0979, 0.5884, 0.7025], ["O", 0.3532, 0.6665, 0.9642], ["O", 0.1611, 0.8434, 0.6291], ["O", 0.6674, 0.1429, 0.8232], ["O", 0.1738, 0.3537, 0.9642], ["O", 0.4742, 0.9171, 0.8545], ["O", 0.1554, 0.4775, 0.9146], ["Hf", 0.8493, 0.5157, 0.9418], ["O", 0.2605, 0.425, 0.791], ["O", 0.6645, 0.3253, 0.6274], ["O", 0.9863, 0.9955, 0.9649], ["O", 0.5515, 0.2124, 0.6772], ["Hf", 0.3151, 0.4921, 0.8311], ["Hf", 0.3183, 0.9519, 0.6612], ["Hf", 0.8385, 0.8907, 0.6564], ["O", 0.8399, 0.6661, 0.9647], ["O", 0.3553, 0.8755, 0.9165], ["O", 0.6584, 0.8413, 0.6272], ["O", 0.4499, 0.162, 0.8576]]}, "structure_after_r2scan": {"lattice_angstrom": [[9.228, 5.328, 0.0], [-9.228, 5.328, 0.0], [0.0, 0.0, 46.273]], "sites_fractional": [["Si", 0.9974, 0.5023, 0.5928], ["Si", 0.1629, 0.8323, 0.5929], ["Si", 0.9976, 0.0016, 0.5922], ["Si", 0.1651, 0.3347, 0.5933], ["Si", 0.3311, 0.6695, 0.5919], ["Si", 0.3314, 0.1679, 0.5927], ["Si", 0.4971, 0.5012, 0.5933], ["Si", 0.6657, 0.8356, 0.5914], ["Si", 0.4978, 0.0034, 0.5925], ["Si", 0.6688, 0.3376, 0.5906], ["Si", 0.8329, 0.6692, 0.5925], ["Si", 0.8281, 0.1675, 0.5927], ["C", 0.1648, 0.6678, 0.5789], ["C", 0.3297, 0.9998, 0.5795], ["C", 0.1653, 0.1684, 0.5794], ["C", 0.3317, 0.5018, 0.5794], ["C", 0.4992, 0.8365, 0.5789], ["C", 0.4982, 0.3355, 0.5789], ["C", 0.665, 0.6672, 0.5794], ["C", 0.8315, 0.0023, 0.5787], ["C", 0.6637, 0.1679, 0.5782], ["C", 0.8339, 0.5045, 0.5782], ["C", 0.999, 0.8347, 0.579], ["C", 0.9978, 0.3344, 0.5801], ["Si", 0.1661, 0.6668, 0.538], ["Si", 0.3324, 0.9997, 0.5382], ["Si", 0.1664, 0.1669, 0.5382], ["Si", 0.333, 0.5, 0.5382], ["Si", 0.5, 0.8342, 0.5379], ["Si", 0.4994, 0.3339, 0.538], ["Si", 0.6663, 0.6662, 0.5381], ["Si", 0.8329, 0.0005, 0.5379], ["Si", 0.6659, 0.1663, 0.5377], ["Si", 0.8338, 0.5012, 0.5377], ["Si", 1.0, 0.8333, 0.538], ["Si", 0.9996, 0.3334, 0.5385], ["C", 0.1667, 0.5, 0.5243], ["C", 0.3333, 0.8333, 0.5243], ["C", 0.1667, 1.0, 0.5243], ["C", 0.3333, 0.3333, 0.5243], ["C", 0.5, 0.6667, 0.5243], ["C", 0.5, 0.1667, 0.5243], ["C", 0.6667, 0.5, 0.5243], ["C", 0.8333, 0.8333, 0.5243], ["C", 0.6667, 1.0, 0.5243], ["C", 0.8333, 0.3333, 0.5243], ["C", 0.0, 0.6667, 0.5243], ["C", 0.0, 0.1667, 0.5243], ["Si", 0.1667, 0.5, 0.4834], ["Si", 0.3333, 0.8333, 0.4834], ["Si", 0.1667, 1.0, 0.4834], ["Si", 0.3333, 0.3333, 0.4834], ["Si", 0.5, 0.6667, 0.4834], ["Si", 0.5, 0.1667, 0.4834], ["Si", 0.6667, 0.5, 0.4834], ["Si", 0.8333, 0.8333, 0.4834], ["Si", 0.6667, 1.0, 0.4834], ["Si", 0.8333, 0.3333, 0.4834], ["Si", 0.0, 0.6667, 0.4834], ["Si", 0.0, 0.1667, 0.4834], ["C", 0.1667, 0.6667, 0.4698], ["C", 0.3333, 0.0, 0.4698], ["C", 0.1667, 0.1667, 0.4698], ["C", 0.3333, 0.5, 0.4698], ["C", 0.5, 0.8333, 0.4698], ["C", 0.5, 0.3333, 0.4698], ["C", 0.6667, 0.6667, 0.4698], ["C", 0.8333, 0.0, 0.4698], ["C", 0.6667, 0.1667, 0.4698], ["C", 0.8333, 0.5, 0.4698], ["C", 0.0, 0.8333, 0.4698], ["C", 0.0, 0.3333, 0.4698], ["Si", 0.1667, 0.6667, 0.429], ["Si", 0.3333, 0.0, 0.429], ["Si", 0.1667, 0.1667, 0.429], ["Si", 0.3333, 0.5, 0.429], ["Si", 0.5, 0.8333, 0.429], ["Si", 0.5, 0.3333, 0.429], ["Si", 0.6667, 0.6667, 0.429], ["Si", 0.8333, 0.0, 0.429], ["Si", 0.6667, 0.1667, 0.429], ["Si", 0.8333, 0.5, 0.429], ["Si", 0.0, 0.8333, 0.429], ["Si", 0.0, 0.3333, 0.429], ["C", 1.0, 0.5, 0.4155], ["C", 0.1667, 0.8333, 0.4155], ["C", 0.0, 0.0, 0.4155], ["C", 0.1667, 0.3333, 0.4155], ["C", 0.3333, 0.6667, 0.4155], ["C", 0.3333, 0.1667, 0.4155], ["C", 0.5, 0.5, 0.4155], ["C", 0.6667, 0.8333, 0.4155], ["C", 0.5, 1.0, 0.4155], ["C", 0.6667, 0.3333, 0.4155], ["C", 0.8333, 0.6667, 0.4155], ["C", 0.8333, 0.1667, 0.4155], ["Si", 1.0, 0.5, 0.3746], ["Si", 0.1667, 0.8333, 0.3746], ["Si", 0.0, 0.0, 0.3746], ["Si", 0.1667, 0.3333, 0.3746], ["Si", 0.3333, 0.6667, 0.3746], ["Si", 0.3333, 0.1667, 0.3746], ["Si", 0.5, 0.5, 0.3746], ["Si", 0.6667, 0.8333, 0.3746], ["Si", 0.5, 1.0, 0.3746], ["Si", 0.6667, 0.3333, 0.3746], ["Si", 0.8333, 0.6667, 0.3746], ["Si", 0.8333, 0.1667, 0.3746], ["C", 0.1667, 0.6667, 0.3609], ["C", 0.3333, 0.0, 0.3609], ["C", 0.1667, 0.1667, 0.3609], ["C", 0.3333, 0.5, 0.3609], ["C", 0.5, 0.8333, 0.3609], ["C", 0.5, 0.3333, 0.3609], ["C", 0.6667, 0.6667, 0.3609], ["C", 0.8333, 0.0, 0.3609], ["C", 0.6667, 0.1667, 0.3609], ["C", 0.8333, 0.5, 0.3609], ["C", 0.0, 0.8333, 0.3609], ["C", 0.0, 0.3333, 0.3609], ["H", 0.1667, 0.6667, 0.3378], ["H", 0.3333, 0.0, 0.3378], ["H", 0.1667, 0.1667, 0.3378], ["H", 0.3333, 0.5, 0.3378], ["H", 0.5, 0.8333, 0.3378], ["H", 0.5, 0.3333, 0.3378], ["H", 0.6667, 0.6667, 0.3378], ["H", 0.8333, 0.0, 0.3378], ["H", 0.6667, 0.1667, 0.3378], ["H", 0.8333, 0.5, 0.3378], ["H", 0.0, 0.8333, 0.3378], ["H", 0.0, 0.3333, 0.3378], ["Si", 0.0011, 0.4975, 0.0013], ["Si", 0.1673, 0.8313, 0.999], ["Si", 0.0004, 0.9976, 0.9993], ["Si", 0.1703, 0.3325, 0.0004], ["Si", 0.3366, 0.6625, 0.9997], ["Si", 0.3348, 0.1599, 0.9977], ["Si", 0.501, 0.497, 0.9994], ["Si", 0.6716, 0.8329, 0.0009], ["Si", 0.4966, 0.9981, 0.0003], ["Si", 0.6686, 0.3337, 0.9987], ["Si", 0.8364, 0.6668, 0.9999], ["Si", 0.8334, 0.1613, 0.0005], ["C", 0.169, 0.6645, 0.0126], ["C", 0.3324, 0.9965, 0.0141], ["C", 0.1694, 0.1651, 0.0122], ["C", 0.3353, 0.4976, 0.0139], ["C", 0.502, 0.8324, 0.013], ["C", 0.5006, 0.33, 0.0122], ["C", 0.6679, 0.6643, 0.013], ["C", 0.8352, 0.9983, 0.0144], ["C", 0.6668, 0.1653, 0.0123], ["C", 0.8348, 0.4989, 0.0138], ["C", 0.0017, 0.8322, 0.0133], ["C", 0.0012, 0.3304, 0.0134], ["Si", 0.1673, 0.6666, 0.054], ["Si", 0.3329, 0.9995, 0.0543], ["Si", 0.1675, 0.1663, 0.0537], ["Si", 0.3336, 0.4994, 0.0544], ["Si", 0.5001, 0.8332, 0.0542], ["Si", 0.4998, 0.3323, 0.0536], ["Si", 0.6669, 0.6661, 0.0542], ["Si", 0.8337, 0.9996, 0.0546], ["Si", 0.6663, 0.1665, 0.0539], ["Si", 0.8333, 0.4999, 0.0544], ["Si", 0.0004, 0.8333, 0.0541], ["Si", 0.0002, 0.3327, 0.0545], ["C", 0.1667, 0.5, 0.0679], ["C", 0.3333, 0.8333, 0.0679], ["C", 0.1667, 1.0, 0.0679], ["C", 0.3333, 0.3333, 0.0679], ["C", 0.5, 0.6667, 0.0679], ["C", 0.5, 0.1667, 0.0679], ["C", 0.6667, 0.5, 0.0679], ["C", 0.8333, 0.8333, 0.0679], ["C", 0.6667, 1.0, 0.0679], ["C", 0.8333, 0.3333, 0.0679], ["C", 0.0, 0.6667, 0.0679], ["C", 0.0, 0.1667, 0.0679], ["Si", 0.1667, 0.5, 0.1088], ["Si", 0.3333, 0.8333, 0.1088], ["Si", 0.1667, 1.0, 0.1088], ["Si", 0.3333, 0.3333, 0.1088], ["Si", 0.5, 0.6667, 0.1088], ["Si", 0.5, 0.1667, 0.1088], ["Si", 0.6667, 0.5, 0.1088], ["Si", 0.8333, 0.8333, 0.1088], ["Si", 0.6667, 1.0, 0.1088], ["Si", 0.8333, 0.3333, 0.1088], ["Si", 0.0, 0.6667, 0.1088], ["Si", 0.0, 0.1667, 0.1088], ["C", 0.1667, 0.6667, 0.1225], ["C", 0.3333, 0.0, 0.1225], ["C", 0.1667, 0.1667, 0.1225], ["C", 0.3333, 0.5, 0.1225], ["C", 0.5, 0.8333, 0.1225], ["C", 0.5, 0.3333, 0.1225], ["C", 0.6667, 0.6667, 0.1225], ["C", 0.8333, 0.0, 0.1225], ["C", 0.6667, 0.1667, 0.1225], ["C", 0.8333, 0.5, 0.1225], ["C", 0.0, 0.8333, 0.1225], ["C", 0.0, 0.3333, 0.1225], ["Si", 0.1667, 0.6667, 0.1633], ["Si", 0.3333, 0.0, 0.1633], ["Si", 0.1667, 0.1667, 0.1633], ["Si", 0.3333, 0.5, 0.1633], ["Si", 0.5, 0.8333, 0.1633], ["Si", 0.5, 0.3333, 0.1633], ["Si", 0.6667, 0.6667, 0.1633], ["Si", 0.8333, 0.0, 0.1633], ["Si", 0.6667, 0.1667, 0.1633], ["Si", 0.8333, 0.5, 0.1633], ["Si", 0.0, 0.8333, 0.1633], ["Si", 0.0, 0.3333, 0.1633], ["C", 1.0, 0.5, 0.1767], ["C", 0.1667, 0.8333, 0.1767], ["C", 0.0, 0.0, 0.1767], ["C", 0.1667, 0.3333, 0.1767], ["C", 0.3333, 0.6667, 0.1767], ["C", 0.3333, 0.1667, 0.1767], ["C", 0.5, 0.5, 0.1767], ["C", 0.6667, 0.8333, 0.1767], ["C", 0.5, 1.0, 0.1767], ["C", 0.6667, 0.3333, 0.1767], ["C", 0.8333, 0.6667, 0.1767], ["C", 0.8333, 0.1667, 0.1767], ["Si", 1.0, 0.5, 0.2177], ["Si", 0.1667, 0.8333, 0.2177], ["Si", 0.0, 0.0, 0.2177], ["Si", 0.1667, 0.3333, 0.2177], ["Si", 0.3333, 0.6667, 0.2177], ["Si", 0.3333, 0.1667, 0.2177], ["Si", 0.5, 0.5, 0.2177], ["Si", 0.6667, 0.8333, 0.2177], ["Si", 0.5, 1.0, 0.2177], ["Si", 0.6667, 0.3333, 0.2177], ["Si", 0.8333, 0.6667, 0.2177], ["Si", 0.8333, 0.1667, 0.2177], ["C", 0.1667, 0.6667, 0.2313], ["C", 0.3333, 0.0, 0.2313], ["C", 0.1667, 0.1667, 0.2313], ["C", 0.3333, 0.5, 0.2313], ["C", 0.5, 0.8333, 0.2313], ["C", 0.5, 0.3333, 0.2313], ["C", 0.6667, 0.6667, 0.2313], ["C", 0.8333, 0.0, 0.2313], ["C", 0.6667, 0.1667, 0.2313], ["C", 0.8333, 0.5, 0.2313], ["C", 0.0, 0.8333, 0.2313], ["C", 0.0, 0.3333, 0.2313], ["H", 0.1667, 0.6667, 0.2544], ["H", 0.3333, 0.0, 0.2544], ["H", 0.1667, 0.1667, 0.2544], ["H", 0.3333, 0.5, 0.2544], ["H", 0.5, 0.8333, 0.2544], ["H", 0.5, 0.3333, 0.2544], ["H", 0.6667, 0.6667, 0.2544], ["H", 0.8333, 0.0, 0.2544], ["H", 0.6667, 0.1667, 0.2544], ["H", 0.8333, 0.5, 0.2544], ["H", 0.0, 0.8333, 0.2544], ["H", 0.0, 0.3333, 0.2544], ["O", 0.3375, 0.8405, 0.7471], ["O", 0.6554, 0.7034, 0.6781], ["Hf", 0.7126, 0.3419, 0.7064], ["O", 0.8996, 0.8502, 0.9034], ["O", 0.1074, 0.569, 0.7398], ["Hf", 0.3152, 0.9373, 0.8332], ["O", 0.4919, 0.4947, 0.9641], ["Hf", 0.5912, 0.8647, 0.8223], ["O", 0.0427, 0.8162, 0.7416], ["O", 0.4537, 0.6641, 0.9112], ["O", 0.6352, 0.8788, 0.7758], ["O", 0.2751, 0.9867, 0.6903], ["O", 0.6428, 0.6509, 0.7389], ["O", 0.806, 0.1609, 0.6277], ["Hf", 0.5161, 0.3185, 0.6507], ["O", 0.1965, 0.7711, 0.8639], ["O", 0.4922, 0.006, 0.6285], ["O", 0.9764, 0.8153, 0.6796], ["O", 0.7771, 0.1953, 0.6995], ["O", 0.7884, 0.375, 0.7517], ["Hf", 0.1071, 0.1984, 0.7762], ["O", 0.8019, 0.9439, 0.8349], ["Hf", 0.3494, 0.4766, 0.9351], ["O", 0.5822, 0.1047, 0.7556], ["O", 0.842, 0.1572, 0.9649], ["O", 0.6742, 0.4746, 0.6809], ["Hf", 0.059, 0.8351, 0.8881], ["O", 0.4465, 0.1423, 0.8037], ["Hf", 0.9347, 0.1496, 0.7065], ["Hf", 0.1186, 0.9849, 0.7135], ["O", 0.4784, 0.9869, 0.9642], ["Hf", 0.9927, 0.3009, 0.9386], ["O", 0.3566, 0.33, 0.8487], ["O", 0.6909, 0.3821, 0.8124], ["O", 0.8414, 0.6812, 0.629], ["Hf", 0.7841, 0.8264, 0.7591], ["O", 0.9599, 0.985, 0.7832], ["Hf", 0.2215, 0.3359, 0.669], ["O", 0.9223, 0.3586, 0.8533], ["O", 0.4967, 0.8734, 0.6734], ["O", 0.3361, 0.1366, 0.9631], ["Hf", 0.9872, 0.9319, 0.8235], ["Hf", 0.0334, 0.4929, 0.8846], ["O", 0.9162, 0.4989, 0.6926], ["O", 0.8204, 0.7139, 0.7929], ["O", 0.505, 0.6542, 0.8269], ["Hf", 0.3584, 0.7393, 0.8836], ["O", 0.1727, 0.687, 0.6776], ["Hf", 0.9715, 0.4049, 0.7663], ["Al", 0.5859, 0.2095, 0.8305], ["O", 0.0829, 0.372, 0.6919], ["O", 0.1595, 0.001, 0.8547], ["Hf", 0.8599, 0.5895, 0.8159], ["O", 0.9848, 0.992, 0.6271], ["Hf", 0.5151, 0.8426, 0.9412], ["Hf", 0.671, 0.0779, 0.6602], ["O", 0.6789, 0.8419, 0.9651], ["Hf", 0.3184, 0.1859, 0.8799], ["O", 0.5543, 0.3533, 0.7325], ["Hf", 0.8895, 0.1774, 0.8342], ["Hf", 0.8544, 0.9607, 0.9313], ["Hf", 0.489, 0.6947, 0.6552], ["O", 0.9831, 0.1532, 0.9129], ["Hf", 0.9712, 0.6382, 0.6572], ["O", 0.0134, 0.5771, 0.7933], ["O", 0.1481, 0.8724, 0.8041], ["O", 0.4938, 0.5001, 0.6298], ["O", 0.8964, 0.9637, 0.7268], ["O", 0.9783, 0.6309, 0.9041], ["O", 0.8067, 0.0065, 0.6744], ["O", 0.1729, 0.8339, 0.964], ["O", 0.3931, 0.3271, 0.6837], ["O", 0.3727, 0.5476, 0.686], ["Al", 0.4953, 0.9248, 0.7667], ["O", 0.9264, 0.7326, 0.8476], ["O", 0.013, 0.2596, 0.7452], ["O", 0.6868, 0.3509, 0.9632], ["O", 0.674, 0.9465, 0.9144], ["O", 0.3585, 0.3346, 0.9088], ["O", 0.199, 0.1349, 0.7466], ["O", 0.2287, 0.0061, 0.9093], ["O", 0.0973, 0.1349, 0.6867], ["O", 0.9915, 0.4861, 0.9649], ["O", 0.9325, 0.2555, 0.7958], ["O", 0.3392, 0.6811, 0.6273], ["O", 0.4126, 0.8711, 0.8021], ["O", 0.9915, 0.5168, 0.6278], ["Hf", 0.1528, 0.7616, 0.7656], ["Hf", 0.5756, 0.2672, 0.7696], ["O", 0.876, 0.3634, 0.9134], ["O", 0.2303, 0.5427, 0.8598], ["O", 0.3427, 0.1754, 0.6282], ["O", 0.0683, 0.1541, 0.8255], ["O", 0.1712, 0.337, 0.6287], ["Hf", 0.5474, 0.5274, 0.7049], ["Al", 0.3065, 0.9778, 0.9436], ["Al", 0.0952, 0.5383, 0.702], ["O", 0.3549, 0.6578, 0.9643], ["O", 0.1582, 0.8229, 0.6294], ["O", 0.6765, 0.1082, 0.8271], ["O", 0.174, 0.347, 0.964], ["O", 0.4741, 0.8813, 0.8548], ["O", 0.1602, 0.4752, 0.9143], ["Hf", 0.8479, 0.5082, 0.9417], ["O", 0.2401, 0.4005, 0.7917], ["O", 0.6772, 0.3479, 0.6255], ["O", 0.9875, 0.9927, 0.9646], ["O", 0.5735, 0.1943, 0.6753], ["Hf", 0.3213, 0.4711, 0.8308], ["Hf", 0.3159, 0.8852, 0.6607], ["Hf", 0.8462, 0.8588, 0.656], ["O", 0.8413, 0.66, 0.9644], ["O", 0.3565, 0.8573, 0.9168], ["O", 0.6641, 0.8293, 0.6276], ["O", 0.4605, 0.1379, 0.8597]]}, "definitions": "The barrier for holes is the channel's valence edge less the insulator's, and that for electrons is the insulator's conduction edge less the channel's. By our own rule, the glass's valence edge passes over one filled level for every 20 anions, which in oxides usually puts it 0.2 to 0.7 eV under the highest, and with nitrogen can put it further. Its conduction edge passes over up to as many empty levels that are spread over fewer than ten atoms.", "run_times": ["r²SCAN and HSE06 on the channel's crystal (8 atoms): 8 s on 16 vCPUs (Intel Xeon).", "melt, quench and vibrations of the glass with PET-MAD, 6 runs (103 atoms): 2,058 to 2,235 s each on 4 vCPUs (AMD EPYC).", "r²SCAN relaxation of the glass in the DFT code, 6 runs (103 atoms): 117 to 565 s each on 16 vCPUs (AMD EPYC, Intel Xeon).", "levels of the glass in the DFT code, once with HSE06 and twice with dielectric-dependent PBE0, 6 runs (103 atoms): 446 to 1,844 s each on 16 vCPUs (AMD EPYC, Intel Xeon).", "melt and quench of the insulator on the channel with PET-MAD, 10 runs (283 atoms): 1,104 to 4,761 s each on 16 vCPUs (AMD EPYC, Intel Xeon).", "r²SCAN relaxation of the stack in the DFT code, 10 runs (379 atoms): 245 to 524 s each on 16 vCPUs (AMD EPYC, Intel Xeon)."]}